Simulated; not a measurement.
{"series": "exchange with a surface group, as the face changes (reaction: AsH₃(g) + Cl* → AsH₂* + HCl(g); crystal: Si; cover of the other sites: Cl; at a surface Si atom)", "what_changes": "the face", "about": "These values are gathered from the members' own records, and the series may have further members that aren't given here. A pair of members is compared in the methods that have both. The methods disagree on it if two put it in opposite orders, each by more than any stated margin, and it's otherwise too close to tell if one is within that margin. Signs are counted likewise. A percentage is null where the mean size is within the margin. Agreement between methods doesn't show that they're right.", "quantities": [{"quantity": "the barrier from the lowest earlier minimum on the surface to the saddle, in eV", "methods_and_checks": ["Plane-wave PAW DFT on slabs in VASP 6.6.1, with no zero-point terms. A learned potential proposed the structures, r²SCAN+rVV10 converged them, and any other method is a single point on those. This sort of step hasn't been checked against measurements. Where 17 of our saddles' energies from the gas were set against experiments, mostly for small molecules on silicon and metals, r²SCAN+rVV10 was off by 0.38 eV on average (70% of their mean size), and too low in 16. On the same structures the error was 0.30 eV (55%) in rev-vdW-DF2, 0.28 eV (51%) in RPBE. These checks, and any counts of repeated searches, are from calculations in our DFT code, another code. On our DFT code's structures for 81 cases, VASP's barriers and energies differed from that code's by a mean 0.016 eV in r²SCAN+rVV10 (1.4% of their mean size), by 0.009 eV or less in HSE06-D3(BJ) and RPBE (under 1%), and by 0.031 eV in rev-vdW-DF2 (3%). In the 38 quickest of 64 cases that were repeated whole, r²SCAN+rVV10's values differed by a median 0.013 eV (1%). But three of those searches ended with another path or site, and had values up to fourfold, or 1.5 eV, apart. RPBE has no dispersion term, so can put a state that dispersion binds, as it does a large adsorbed molecule, far too high. The methods' agreement is therefore also counted without it. A value “on a cluster” is a hybrid's on the slab, corrected to the named method on a cluster that is cut from it, and so isn't independent of that hybrid's."], "members": [{"member": "(001)-2×1", "note": "Its own record lists a doubt.", "r²SCAN+rVV10": 1.15, "CCSD(T) on a cluster": 1.3, "HSE06-D3(BJ)": 1.02, "rev-vdW-DF2": 1.07, "RPBE": 1.87, "ωB97M-V on a cluster": 1.28}, {"member": "(110)", "r²SCAN+rVV10": 3.31, "CCSD(T) on a cluster": 3.31, "HSE06-D3(BJ)": 3.12, "rev-vdW-DF2": 3.1, "RPBE": 4.01, "ωB97M-V on a cluster": 3.32}, {"member": "(111)", "r²SCAN+rVV10": 2.45, "CCSD(T) on a cluster": 2.61, "HSE06-D3(BJ)": 2.32, "rev-vdW-DF2": 2.33, "RPBE": 3.25, "ωB97M-V on a cluster": 2.61}], "agreement": {"margin": 0.03, "all methods but CCSD(T) on a cluster and RPBE and ωB97M-V on a cluster": {"on_each_member's_sign": {"agree": 3, "disagree": 0}, "on_each_pair's_order": {"agree": 3, "disagree": 0}}, "all methods": {"on_each_member's_sign": {"agree": 3, "disagree": 0}, "on_each_pair's_order": {"agree": 3, "disagree": 0}}, "HSE06-D3(BJ) against r²SCAN+rVV10": {"on_each_member's_sign": {"agree": 3, "disagree": 0}, "on_each_pair's_order": {"agree": 3, "disagree": 0}, "mean_difference": -0.15, "mean_absolute_difference_as_percent_of_the_mean_size": 6.5, "mean_absolute_difference_in_changes_between_members_as_percent_of_their_mean_size": 2.8}, "rev-vdW-DF2 against r²SCAN+rVV10": {"on_each_member's_sign": {"agree": 3, "disagree": 0}, "on_each_pair's_order": {"agree": 3, "disagree": 0}, "mean_difference": -0.137, "mean_absolute_difference_as_percent_of_the_mean_size": 5.9, "mean_absolute_difference_in_changes_between_members_as_percent_of_their_mean_size": 6.0}, "CCSD(T) on a cluster against r²SCAN+rVV10": {"on_each_member's_sign": {"agree": 3, "disagree": 0}, "on_each_pair's_order": {"agree": 3, "disagree": 0}, "mean_difference": 0.103, "mean_absolute_difference_as_percent_of_the_mean_size": 4.5, "mean_absolute_difference_in_changes_between_members_as_percent_of_their_mean_size": 7.4}, "RPBE against r²SCAN+rVV10": {"on_each_member's_sign": {"agree": 3, "disagree": 0}, "on_each_pair's_order": {"agree": 3, "disagree": 0}, "mean_difference": 0.74, "mean_absolute_difference_as_percent_of_the_mean_size": 32.1, "mean_absolute_difference_in_changes_between_members_as_percent_of_their_mean_size": 4.6}, "ωB97M-V on a cluster against r²SCAN+rVV10": {"on_each_member's_sign": {"agree": 3, "disagree": 0}, "on_each_pair's_order": {"agree": 3, "disagree": 0}, "mean_difference": 0.1, "mean_absolute_difference_as_percent_of_the_mean_size": 4.3, "mean_absolute_difference_in_changes_between_members_as_percent_of_their_mean_size": 6.9}}}, {"quantity": "the largest rise on the whole way from the reactants to the products, any desorption included, in eV", "methods_and_checks": ["Plane-wave PAW DFT on slabs in VASP 6.6.1, with no zero-point terms. A learned potential proposed the structures, r²SCAN+rVV10 converged them, and any other method is a single point on those. This sort of step hasn't been checked against measurements. Where 17 of our saddles' energies from the gas were set against experiments, mostly for small molecules on silicon and metals, r²SCAN+rVV10 was off by 0.38 eV on average (70% of their mean size), and too low in 16. On the same structures the error was 0.30 eV (55%) in rev-vdW-DF2, 0.28 eV (51%) in RPBE. These checks, and any counts of repeated searches, are from calculations in our DFT code, another code. On our DFT code's structures for 81 cases, VASP's barriers and energies differed from that code's by a mean 0.016 eV in r²SCAN+rVV10 (1.4% of their mean size), by 0.009 eV or less in HSE06-D3(BJ) and RPBE (under 1%), and by 0.031 eV in rev-vdW-DF2 (3%). In the 38 quickest of 64 cases that were repeated whole, r²SCAN+rVV10's values differed by a median 0.013 eV (1%). But three of those searches ended with another path or site, and had values up to fourfold, or 1.5 eV, apart. RPBE has no dispersion term, so can put a state that dispersion binds, as it does a large adsorbed molecule, far too high. The methods' agreement is therefore also counted without it. A value “on a cluster” is a hybrid's on the slab, corrected to the named method on a cluster that is cut from it, and so isn't independent of that hybrid's."], "members": [{"member": "(001)-2×1", "note": "Its own record lists a doubt.", "r²SCAN+rVV10": 1.15, "CCSD(T) on a cluster": 1.3, "HSE06-D3(BJ)": 1.02, "rev-vdW-DF2": 1.07, "RPBE": 1.96, "ωB97M-V on a cluster": 1.28}, {"member": "(110)", "r²SCAN+rVV10": 3.31, "CCSD(T) on a cluster": 3.31, "HSE06-D3(BJ)": 3.12, "rev-vdW-DF2": 3.1, "RPBE": 4.13, "ωB97M-V on a cluster": 3.32}, {"member": "(111)", "r²SCAN+rVV10": 2.45, "CCSD(T) on a cluster": 2.61, "HSE06-D3(BJ)": 2.32, "rev-vdW-DF2": 2.33, "RPBE": 3.32, "ωB97M-V on a cluster": 2.61}], "agreement": {"margin": 0.03, "all methods but CCSD(T) on a cluster and RPBE and ωB97M-V on a cluster": {"on_each_member's_sign": {"agree": 3, "disagree": 0}, "on_each_pair's_order": {"agree": 3, "disagree": 0}}, "all methods": {"on_each_member's_sign": {"agree": 3, "disagree": 0}, "on_each_pair's_order": {"agree": 3, "disagree": 0}}, "HSE06-D3(BJ) against r²SCAN+rVV10": {"on_each_member's_sign": {"agree": 3, "disagree": 0}, "on_each_pair's_order": {"agree": 3, "disagree": 0}, "mean_difference": -0.15, "mean_absolute_difference_as_percent_of_the_mean_size": 6.5, "mean_absolute_difference_in_changes_between_members_as_percent_of_their_mean_size": 2.8}, "rev-vdW-DF2 against r²SCAN+rVV10": {"on_each_member's_sign": {"agree": 3, "disagree": 0}, "on_each_pair's_order": {"agree": 3, "disagree": 0}, "mean_difference": -0.137, "mean_absolute_difference_as_percent_of_the_mean_size": 5.9, "mean_absolute_difference_in_changes_between_members_as_percent_of_their_mean_size": 6.0}, "CCSD(T) on a cluster against r²SCAN+rVV10": {"on_each_member's_sign": {"agree": 3, "disagree": 0}, "on_each_pair's_order": {"agree": 3, "disagree": 0}, "mean_difference": 0.103, "mean_absolute_difference_as_percent_of_the_mean_size": 4.5, "mean_absolute_difference_in_changes_between_members_as_percent_of_their_mean_size": 7.4}, "RPBE against r²SCAN+rVV10": {"on_each_member's_sign": {"agree": 3, "disagree": 0}, "on_each_pair's_order": {"agree": 3, "disagree": 0}, "mean_difference": 0.833, "mean_absolute_difference_as_percent_of_the_mean_size": 36.2, "mean_absolute_difference_in_changes_between_members_as_percent_of_their_mean_size": 2.8}, "ωB97M-V on a cluster against r²SCAN+rVV10": {"on_each_member's_sign": {"agree": 3, "disagree": 0}, "on_each_pair's_order": {"agree": 3, "disagree": 0}, "mean_difference": 0.1, "mean_absolute_difference_as_percent_of_the_mean_size": 4.3, "mean_absolute_difference_in_changes_between_members_as_percent_of_their_mean_size": 6.9}}}, {"quantity": "the saddle's energy from the gas, in eV", "methods_and_checks": ["Plane-wave PAW DFT on slabs in VASP 6.6.1, with no zero-point terms. A learned potential proposed the structures, r²SCAN+rVV10 converged them, and any other method is a single point on those. This sort of step hasn't been checked against measurements. Where 17 of our saddles' energies from the gas were set against experiments, mostly for small molecules on silicon and metals, r²SCAN+rVV10 was off by 0.38 eV on average (70% of their mean size), and too low in 16. On the same structures the error was 0.30 eV (55%) in rev-vdW-DF2, 0.28 eV (51%) in RPBE. These checks, and any counts of repeated searches, are from calculations in our DFT code, another code. On our DFT code's structures for 81 cases, VASP's barriers and energies differed from that code's by a mean 0.016 eV in r²SCAN+rVV10 (1.4% of their mean size), by 0.009 eV or less in HSE06-D3(BJ) and RPBE (under 1%), and by 0.031 eV in rev-vdW-DF2 (3%). In the 38 quickest of 64 cases that were repeated whole, r²SCAN+rVV10's values differed by a median 0.013 eV (1%). But three of those searches ended with another path or site, and had values up to fourfold, or 1.5 eV, apart. RPBE has no dispersion term, so can put a state that dispersion binds, as it does a large adsorbed molecule, far too high. The methods' agreement is therefore also counted without it. A value “on a cluster” is a hybrid's on the slab, corrected to the named method on a cluster that is cut from it, and so isn't independent of that hybrid's."], "members": [{"member": "(001)-2×1", "note": "Its own record lists a doubt.", "r²SCAN+rVV10": 1.01, "CCSD(T) on a cluster": 1.13, "HSE06-D3(BJ)": 0.83, "rev-vdW-DF2": 0.94, "RPBE": 1.96, "ωB97M-V on a cluster": 1.11}, {"member": "(110)", "r²SCAN+rVV10": 3.13, "CCSD(T) on a cluster": 3.13, "HSE06-D3(BJ)": 2.91, "rev-vdW-DF2": 2.91, "RPBE": 4.13, "ωB97M-V on a cluster": 3.14}, {"member": "(111)", "r²SCAN+rVV10": 2.3, "CCSD(T) on a cluster": 2.43, "HSE06-D3(BJ)": 2.13, "rev-vdW-DF2": 2.18, "RPBE": 3.32, "ωB97M-V on a cluster": 2.43}], "agreement": {"margin": 0.03, "all methods but CCSD(T) on a cluster and RPBE and ωB97M-V on a cluster": {"on_each_member's_sign": {"agree": 3, "disagree": 0}, "on_each_pair's_order": {"agree": 3, "disagree": 0}}, "all methods": {"on_each_member's_sign": {"agree": 3, "disagree": 0}, "on_each_pair's_order": {"agree": 3, "disagree": 0}}, "HSE06-D3(BJ) against r²SCAN+rVV10": {"on_each_member's_sign": {"agree": 3, "disagree": 0}, "on_each_pair's_order": {"agree": 3, "disagree": 0}, "mean_difference": -0.19, "mean_absolute_difference_as_percent_of_the_mean_size": 8.9, "mean_absolute_difference_in_changes_between_members_as_percent_of_their_mean_size": 2.4}, "rev-vdW-DF2 against r²SCAN+rVV10": {"on_each_member's_sign": {"agree": 3, "disagree": 0}, "on_each_pair's_order": {"agree": 3, "disagree": 0}, "mean_difference": -0.137, "mean_absolute_difference_as_percent_of_the_mean_size": 6.4, "mean_absolute_difference_in_changes_between_members_as_percent_of_their_mean_size": 7.1}, "CCSD(T) on a cluster against r²SCAN+rVV10": {"on_each_member's_sign": {"agree": 3, "disagree": 0}, "on_each_pair's_order": {"agree": 3, "disagree": 0}, "mean_difference": 0.0833, "mean_absolute_difference_as_percent_of_the_mean_size": 3.9, "mean_absolute_difference_in_changes_between_members_as_percent_of_their_mean_size": 6.1}, "RPBE against r²SCAN+rVV10": {"on_each_member's_sign": {"agree": 3, "disagree": 0}, "on_each_pair's_order": {"agree": 3, "disagree": 0}, "mean_difference": 0.99, "mean_absolute_difference_as_percent_of_the_mean_size": 46.1, "mean_absolute_difference_in_changes_between_members_as_percent_of_their_mean_size": 3.3}, "ωB97M-V on a cluster against r²SCAN+rVV10": {"on_each_member's_sign": {"agree": 3, "disagree": 0}, "on_each_pair's_order": {"agree": 3, "disagree": 0}, "mean_difference": 0.08, "mean_absolute_difference_as_percent_of_the_mean_size": 3.7, "mean_absolute_difference_in_changes_between_members_as_percent_of_their_mean_size": 5.7}}}, {"quantity": "the adsorption energy, in eV", "methods_and_checks": ["Plane-wave PAW DFT on slabs in VASP 6.6.1, with no zero-point terms. A learned potential proposed the structures, r²SCAN+rVV10 converged them, and any other method is a single point on those. This sort of step hasn't been checked against measurements. Where 17 of our saddles' energies from the gas were set against experiments, mostly for small molecules on silicon and metals, r²SCAN+rVV10 was off by 0.38 eV on average (70% of their mean size), and too low in 16. On the same structures the error was 0.30 eV (55%) in rev-vdW-DF2, 0.28 eV (51%) in RPBE. These checks, and any counts of repeated searches, are from calculations in our DFT code, another code. On our DFT code's structures for 81 cases, VASP's barriers and energies differed from that code's by a mean 0.016 eV in r²SCAN+rVV10 (1.4% of their mean size), by 0.009 eV or less in HSE06-D3(BJ) and RPBE (under 1%), and by 0.031 eV in rev-vdW-DF2 (3%). In the 38 quickest of 64 cases that were repeated whole, r²SCAN+rVV10's values differed by a median 0.013 eV (1%). But three of those searches ended with another path or site, and had values up to fourfold, or 1.5 eV, apart. RPBE has no dispersion term, so can put a state that dispersion binds, as it does a large adsorbed molecule, far too high. The methods' agreement is therefore also counted without it. A value “on a cluster” is a hybrid's on the slab, corrected to the named method on a cluster that is cut from it, and so isn't independent of that hybrid's."], "members": [{"member": "(001)-2×1", "note": "Its own record lists a doubt.", "r²SCAN+rVV10": -0.14, "CCSD(T) on a cluster": -0.17, "HSE06-D3(BJ)": -0.19, "rev-vdW-DF2": -0.13, "RPBE": 0.09, "ωB97M-V on a cluster": -0.17}, {"member": "(110)", "r²SCAN+rVV10": -0.18, "CCSD(T) on a cluster": -0.18, "HSE06-D3(BJ)": -0.2, "rev-vdW-DF2": -0.19, "RPBE": 0.12, "ωB97M-V on a cluster": -0.18}, {"member": "(111)", "r²SCAN+rVV10": -0.15, "CCSD(T) on a cluster": -0.18, "HSE06-D3(BJ)": -0.2, "rev-vdW-DF2": -0.15, "RPBE": 0.07, "ωB97M-V on a cluster": -0.18}], "agreement": {"margin": 0.03, "all methods but CCSD(T) on a cluster and RPBE and ωB97M-V on a cluster": {"on_each_member's_sign": {"agree": 3, "disagree": 0}, "on_each_pair's_order": {"agree": 0, "disagree": 0, "too_close_to_tell": 3}}, "all methods": {"on_each_member's_sign": {"agree": 0, "disagree": 3}, "on_each_pair's_order": {"agree": 0, "disagree": 1, "too_close_to_tell": 2}}, "HSE06-D3(BJ) against r²SCAN+rVV10": {"on_each_member's_sign": {"agree": 3, "disagree": 0}, "on_each_pair's_order": {"agree": 0, "disagree": 0, "too_close_to_tell": 3}, "mean_difference": -0.04, "mean_absolute_difference_as_percent_of_the_mean_size": 25.5, "mean_absolute_difference_in_changes_between_members_as_percent_of_their_mean_size": null}, "rev-vdW-DF2 against r²SCAN+rVV10": {"on_each_member's_sign": {"agree": 3, "disagree": 0}, "on_each_pair's_order": {"agree": 1, "disagree": 0, "too_close_to_tell": 2}, "mean_difference": 0.0, "mean_absolute_difference_as_percent_of_the_mean_size": 4.3, "mean_absolute_difference_in_changes_between_members_as_percent_of_their_mean_size": null}, "CCSD(T) on a cluster against r²SCAN+rVV10": {"on_each_member's_sign": {"agree": 3, "disagree": 0}, "on_each_pair's_order": {"agree": 0, "disagree": 0, "too_close_to_tell": 3}, "mean_difference": -0.02, "mean_absolute_difference_as_percent_of_the_mean_size": 12.8, "mean_absolute_difference_in_changes_between_members_as_percent_of_their_mean_size": null}, "RPBE against r²SCAN+rVV10": {"on_each_member's_sign": {"agree": 0, "disagree": 3}, "on_each_pair's_order": {"agree": 0, "disagree": 0, "too_close_to_tell": 3}, "mean_difference": 0.25, "mean_absolute_difference_as_percent_of_the_mean_size": 159.6, "mean_absolute_difference_in_changes_between_members_as_percent_of_their_mean_size": null}, "ωB97M-V on a cluster against r²SCAN+rVV10": {"on_each_member's_sign": {"agree": 3, "disagree": 0}, "on_each_pair's_order": {"agree": 0, "disagree": 0, "too_close_to_tell": 3}, "mean_difference": -0.02, "mean_absolute_difference_as_percent_of_the_mean_size": 12.8, "mean_absolute_difference_in_changes_between_members_as_percent_of_their_mean_size": null}}}, {"quantity": "the reaction energy, in eV", "methods_and_checks": ["Plane-wave PAW DFT on slabs in VASP 6.6.1, with no zero-point terms. A learned potential proposed the structures, r²SCAN+rVV10 converged them, and any other method is a single point on those. This sort of step hasn't been checked against measurements. Where 17 of our saddles' energies from the gas were set against experiments, mostly for small molecules on silicon and metals, r²SCAN+rVV10 was off by 0.38 eV on average (70% of their mean size), and too low in 16. On the same structures the error was 0.30 eV (55%) in rev-vdW-DF2, 0.28 eV (51%) in RPBE. These checks, and any counts of repeated searches, are from calculations in our DFT code, another code. On our DFT code's structures for 81 cases, VASP's barriers and energies differed from that code's by a mean 0.016 eV in r²SCAN+rVV10 (1.4% of their mean size), by 0.009 eV or less in HSE06-D3(BJ) and RPBE (under 1%), and by 0.031 eV in rev-vdW-DF2 (3%). In the 38 quickest of 64 cases that were repeated whole, r²SCAN+rVV10's values differed by a median 0.013 eV (1%). But three of those searches ended with another path or site, and had values up to fourfold, or 1.5 eV, apart. RPBE has no dispersion term, so can put a state that dispersion binds, as it does a large adsorbed molecule, far too high. The methods' agreement is therefore also counted without it. A value “on a cluster” is a hybrid's on the slab, corrected to the named method on a cluster that is cut from it, and so isn't independent of that hybrid's."], "members": [{"member": "(001)-2×1", "note": "Its own record lists a doubt.", "r²SCAN+rVV10": 0.31, "CCSD(T) on a cluster": 0.23, "HSE06-D3(BJ)": 0.17, "rev-vdW-DF2": 0.3, "RPBE": 0.44, "ωB97M-V on a cluster": 0.27}, {"member": "(110)", "r²SCAN+rVV10": 0.4, "CCSD(T) on a cluster": 0.35, "HSE06-D3(BJ)": 0.29, "rev-vdW-DF2": 0.34, "RPBE": 0.59, "ωB97M-V on a cluster": 0.4}, {"member": "(111)", "r²SCAN+rVV10": 0.35, "CCSD(T) on a cluster": 0.26, "HSE06-D3(BJ)": 0.19, "rev-vdW-DF2": 0.33, "RPBE": 0.52, "ωB97M-V on a cluster": 0.3}], "agreement": {"margin": 0.03, "all methods but CCSD(T) on a cluster and RPBE and ωB97M-V on a cluster": {"on_each_member's_sign": {"agree": 3, "disagree": 0}, "on_each_pair's_order": {"agree": 1, "disagree": 0, "too_close_to_tell": 2}}, "all methods": {"on_each_member's_sign": {"agree": 3, "disagree": 0}, "on_each_pair's_order": {"agree": 1, "disagree": 0, "too_close_to_tell": 2}}, "HSE06-D3(BJ) against r²SCAN+rVV10": {"on_each_member's_sign": {"agree": 3, "disagree": 0}, "on_each_pair's_order": {"agree": 2, "disagree": 0, "too_close_to_tell": 1}, "mean_difference": -0.137, "mean_absolute_difference_as_percent_of_the_mean_size": 38.7, "mean_absolute_difference_in_changes_between_members_as_percent_of_their_mean_size": 55.6}, "rev-vdW-DF2 against r²SCAN+rVV10": {"on_each_member's_sign": {"agree": 3, "disagree": 0}, "on_each_pair's_order": {"agree": 1, "disagree": 0, "too_close_to_tell": 2}, "mean_difference": -0.03, "mean_absolute_difference_as_percent_of_the_mean_size": 8.5, "mean_absolute_difference_in_changes_between_members_as_percent_of_their_mean_size": 55.6}, "CCSD(T) on a cluster against r²SCAN+rVV10": {"on_each_member's_sign": {"agree": 3, "disagree": 0}, "on_each_pair's_order": {"agree": 2, "disagree": 0, "too_close_to_tell": 1}, "mean_difference": -0.0733, "mean_absolute_difference_as_percent_of_the_mean_size": 20.8, "mean_absolute_difference_in_changes_between_members_as_percent_of_their_mean_size": 44.4}, "RPBE against r²SCAN+rVV10": {"on_each_member's_sign": {"agree": 3, "disagree": 0}, "on_each_pair's_order": {"agree": 3, "disagree": 0}, "mean_difference": 0.163, "mean_absolute_difference_as_percent_of_the_mean_size": 46.2, "mean_absolute_difference_in_changes_between_members_as_percent_of_their_mean_size": 66.7}, "ωB97M-V on a cluster against r²SCAN+rVV10": {"on_each_member's_sign": {"agree": 3, "disagree": 0}, "on_each_pair's_order": {"agree": 2, "disagree": 0, "too_close_to_tell": 1}, "mean_difference": -0.03, "mean_absolute_difference_as_percent_of_the_mean_size": 8.5, "mean_absolute_difference_in_changes_between_members_as_percent_of_their_mean_size": 55.6}}}]}